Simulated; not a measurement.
{"formula": "Ba2SiTe2S2", "space_group": "P2_1/m", "property": "refractive index and optical absorption", "method": {"name": "r²SCAN+rVV10 by independent particles, moved to HSE06's gap, without excitons, local fields, phonons or spin–orbit coupling", "program": "dft", "known_error": "In our tests on 54 crystals with direct gaps over 1.2 eV, it missed the refractive index measured below the gap by 3% on average, while Abbe numbers were about a quarter too high, and absorption near the edge was often only half the measured."}, "notes": ["If p, d or f levels of Te form a band edge, spin–orbit coupling mixes them, which can brighten a weak or forbidden transition, though not one that parity forbids.", "The onsets share the error of HSE06's gap. In our tests on 150 semiconductors to which it gave 1 to 4 eV, HSE06 missed the measured gap by 0.3 eV on average, and was up to about 1 eV too narrow in ionic ones.", "Coordinates of k are in the reciprocal axes of the conventional cell.", "The remaining notes are on the crystal's structure and ground state.", "The gap in r²SCAN+rVV10 is typically 20 to 30% too narrow, by our tests.", "With spin–orbit coupling a gap in r²SCAN+rVV10 is usually too narrow, so it needn't be nearer the real one than the gap without."], "caution": "Some of these results are doubtful; see the notes after them.", "structure": {"cell": {"a": 7.223, "b": 6.99, "c": 9.173, "beta": 108.55}, "sites": [["Ba", "2e", 0.2069, 0.25, 0.0474], ["Ba", "2e", 0.2251, 0.25, 0.5578], ["Si", "2e", 0.7971, 0.25, 0.2035], ["Te", "2e", 0.6079, 0.25, 0.3906], ["Te", "2e", 0.6268, 0.25, 0.9188], ["S", "4f", 0.0148, 0.5082, 0.7459]], "relaxed_in": "r²SCAN+rVV10", "starting_structure": "a calculated one from the Open Quantum Materials Database"}, "values": {"refractive_index_at_long_wavelengths": 2.4, "electronic_permittivity": 5.76, "refractive_index_at_589_nm": 2.56, "refractive_index_at_589_nm_by_polarisation": {"along b": 2.46, "nearly perpendicular to the bc plane": 2.51, "at 3° from c": 2.69}, "birefringence_at_long_wavelengths": 0.165, "birefringence_at_589_nm": 0.23, "abbe_number": null, "onset_of_direct_absorption_at_1_per_μm_eV": 3.04, "onset_above_band_gap_eV": 0.75, "onset_of_direct_absorption_at_10_per_μm_eV": 3.31, "direct_absorption_at_589_nm_per_μm": 0, "efficiency_of_an_ideal_solar_cell_0.5_μm_thick_by_direct_absorption_percent": 3.8}, "ground_state": {"method": "r²SCAN+rVV10", "program": "dft", "energy_above_hull_meV_per_atom": 0, "magnetic_order": "none"}, "notes_on_the_results": {"notes": ["Every transition is moved up by 0.46 eV, which makes the least direct gap 2.55 eV, as in HSE06. The band gap in HSE06 is 2.29 eV, and without phonons nothing is absorbed between the two.", "The transition across r²SCAN+rVV10's least direct gap, at the zone-boundary point k = (0.5, 0, 0), is forbidden or nearly so: its Kane energy 2|p|²/m is under 0.01 eV. The first transition at that point whose mean Kane energy is 1 eV or more lies 0.81 eV higher.", "Direct absorption that is under 1 per μm, but can still matter in a thick piece, begins at the least direct gap of 2.55 eV.", "The polarisations' onsets lie close together: their spread, from where one reaches 1 per μm to where all do, is 0.04 eV.", "Up to 10 eV, the mean ε₂, smoothed, has peaks of 8.9 at 5.3 eV and 8.7 at 6.7 eV.", "The mean index rises by 0.1455 from 656 to 486 nm, for an Abbe number of 10.7, which doesn't count, since the crystal absorbs at or near those wavelengths.", "Sunlight (AM1.5G) offers 9.1 mA/cm² above the band gap of 2.29 eV, of which a film 500 nm thick on a mirror, with no reflection at its front, absorbs 2.1 by direct transitions. With only the radiative loss of a perfect absorber with that gap, a film's efficiency would be 3.8%.", "Spin–orbit coupling, which is left out, narrows the least direct gap by 0.13 eV, and may move the onsets by as much."]}, "run_times": {"this_property": ["HSE06 single point with band energies (14 atoms, 24 k-points, bands at 2 k-points): 23 s on 16 vCPUs (AMD EPYC).", "r²SCAN+rVV10 single point with independent-particle optics, 2 runs (14 atoms, 36 k-points): 44 s (1 k-point for the optics, 48 empty bands) and 12 min (97 empty bands) on 4 vCPUs (AMD EPYC).", "Together these used 55 vCPU-minutes."]}}